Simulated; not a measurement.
{"formula": "Ti2MoPt", "space_group": "Fm-3m", "property": "plasma frequency and Fermi velocity", "method": {"name": "r²SCAN", "program": "The DFT code and BoltzTraP2 26.3.1", "known_error": "In our tests on 28 metals, its plasma frequencies missed the measured ones by 13% in the median and were mostly too high, most of all in the magnets Fe and FeSn, at 1.7 and 2.6 times the measured."}, "notes": ["BoltzTraP2 interpolated the bands from 13728 irreducible k-points. The sums over the Fermi surface are at 300 K, without spin–orbit coupling. The plasma frequency is Drude's, unscreened. All electrons are taken to have one mean free path λ, which isn't calculated. Correlations that make electrons heavier are left out."], "structure": {"cell": {"a": 6.258}, "sites": [["Ti", "8c", 0.25, 0.25, 0.25], ["Mo", "4a", 0, 0, 0], ["Pt", "4b", 0.5, 0.5, 0.5]], "relaxed_in": "r²SCAN", "starting_structure": "a calculated one from the Open Quantum Materials Database"}, "values": {"plasma_frequency_eV": 3.3, "rms_fermi_velocity_1e5_m_per_s": 4.46, "resistivity_times_mean_free_path_1e-16_ohm_m2": 22.0}, "ground_state": {"method": "r²SCAN", "program": "dft", "energy_above_hull_meV_per_atom": 0, "magnetic_order": "none"}, "notes_on_the_results": {"notes": ["On their own k-mesh, these sums have 0.32 states per eV and atom at the Fermi level.", "The remaining notes are on the crystal's structure and ground state.", "Spin–orbit coupling takes the ground state's density of states at the Fermi level from 0.35 to 0.19 per eV per atom."]}, "run_times": {"this_property": ["r²SCAN single point with band energies, 10 runs (4 atoms, 9×9×9 k-mesh): from 6 s (bands at 56 k-points) to 12 s (bands at 680 k-points) on 4 vCPUs (AMD EPYC), summing to 90 s.", "r²SCAN single point with band energies, 9 runs (4 atoms, 9×9×9 k-mesh): from 9 s (bands at 1,771 k-points) to 14 s (bands at 2,480 k-points) on 16 vCPUs (AMD EPYC), summing to 1.7 min.", "BoltzTraP2, band interpolation and Boltzmann transport, 5 runs (4 atoms, 4 bands): from 6 s (56 irreducible k-points) to 52 s (1,771 irreducible k-points) on 4 vCPUs (AMD EPYC), summing to 88 s.", "BoltzTraP2, band interpolation and Boltzmann transport, 2 runs (4 atoms, 4 bands): 5.3 min (4,960 irreducible k-points) and 58 min (13,728 irreducible k-points) on 32 vCPUs (AMD EPYC).", "Together these used 34 vCPU-hours."]}}